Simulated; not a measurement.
{"formula": "Ca2TaMoO6", "space_group": "C2/m", "property": "band gap and magnetic moments under pressure", "method": {"name": "r²SCAN+U (U = 2.7 eV on Mo), from cells of slightly less and more volume with the shape and atoms relaxed, at 0 K", "program": "dft", "known_error": "In our tests of r²SCAN on nine mostly stiff crystals without moments, the gap's dE/d ln V was on average 1.0 eV from the measured one and its dE/dP 7 meV per GPa, though a soft crystal's error per GPa can be many times that, and those tests say nothing of a magnet's slopes."}, "notes": ["The slopes leave out spin–orbit coupling, which can change them.", "The remaining notes are on the crystal's structure and ground state.", "The gap in r²SCAN+U may be too narrow, but a U on Mo or W can also open a gap in a crystal that is really a metal.", "r²SCAN+U can choose the wrong magnetic order, or give one to a crystal that really has none."], "caution": "Some of these results are doubtful; see the notes after them.", "values": {"gap_slope_with_pressure_meV_per_GPa": -13.9, "gap_slope_with_log_volume_eV": 2.44, "least_direct_gap_slope_with_log_volume_eV": null, "log_moment_slope_with_log_volume": 0.18, "hydrostatic_bulk_modulus_GPa": 176}, "structure": {"cell": {"a": 9.623, "b": 5.62, "c": 5.602, "beta": 125.07}, "sites": [["Ca", "4i", 0.2506, 0, 0.7721], ["Ta", "2a", 0, 0, 0], ["Mo", "2d", 0, 0.5, 0.5], ["O", "4i", 0.2396, 0, 0.3476], ["O", "8j", 0.0605, 0.2446, 0.8203]], "relaxed_in": "r²SCAN+U (U = 2.7 eV on Mo)", "starting_structure": "a calculated one from the Alexandria database"}, "ground_state": {"method": "r²SCAN+U", "program": "dft", "energy_above_hull_meV_per_atom": 0, "band_gap_eV": 2.57, "band_gap_with_spin_orbit_eV": 2.52, "magnetic_order": "antiferromagnetic"}, "notes_on_the_results": {"notes": ["With 2% less and more volume (steps of 0.02 in ln V), and the shape and atoms relaxed, in the same magnetic order, the pressure changes by +3.66 and −3.36 GPa, which is a bulk modulus of 176 GPa. Each 1% of volume changes a by 0.33%, b by 0.40% and c by 0.23%, and the angles too.", "The r²SCAN+U gap changes by −49 meV when squeezed and by +48 meV when stretched, so dE/d ln V is 2.44 eV and dE/dP is −13.9 meV per GPa.", "The least direct gap changes by −43 meV when squeezed and by +33 meV when stretched. Those make no single slope. The squeezed side alone gives a dE/d ln V of 2.15 eV and the stretched side 1.66, and neither counts as a result.", "The integral of the spin density's size, which is 0.30 μB per atom, changes by −0.36% when squeezed and by +0.36% when stretched, so d ln m/d ln V is 0.18."]}, "run_times": {"this_property": ["r²SCAN+U relaxation in a fixed cell, 9 runs (20 atoms, 150 k-points, spin-polarised): from 29 s (2 steps) to 52 s (4 steps) on 16 vCPUs (AMD EPYC), summing to 6.1 min.", "r²SCAN+U single point with band energies, 3 runs (20 atoms, 150 k-points, spin-polarised): from 27 s (bands at 62 k-points) to 35 s (bands at 82 k-points) on 16 vCPUs (AMD EPYC), summing to 94 s.", "Together these used 2.1 vCPU-hours."]}}